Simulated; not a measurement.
{"formula": "MgZrN2", "space_group": "Pnma", "property": "Seebeck coefficient against doping and temperature", "of": {"carriers": "electrons"}, "method": {"name": "Boltzmann equation at a constant relaxation time, on HSE06's bands with spin–orbit coupling, as our own script fitted them to its levels and r²SCAN's", "program": "The DFT code and BoltzTraP2 26.3.1", "known_error": "In our only tests with gaps over 1 eV in r²SCAN, on three oxides and TiCoSb, whose gaps reach 2.2 eV, it fell short of all 14 measured coefficients, typically by a third."}, "notes": ["BoltzTraP2 interpolated the bands from 225 k-points that symmetry leaves distinct, and misses further points near the edges by about 2 meV.", "Each mass is that of one parabolic band with as many electrons and the same conductivity or Seebeck coefficient.", "The values without an axis are for grains of all orientations side by side.", "While one sign of carrier conducts, the coefficient depends on how the relaxation time changes with energy, and not on its length. The second set of values has scattering in proportion to the density of states, which in doped crystals missed measurements by more, nearly always falling short, and sometimes had the wrong sign.", "The highest power factor is sought among the dopings of 10¹⁷ to 10²¹ per cm³ that give the coefficient the carriers' own sign, and leave the Fermi level within 0.5 eV of the gap.", "Doping only moves the Fermi level in the static crystal's bands, which is crude at 10²¹ per cm³. Phonon drag and polarons are left out, and whether the crystal can be so doped or so heated isn't calculated.", "The remaining notes are on the crystal's structure and ground state.", "The gap in r²SCAN is typically 20 to 30% too narrow, by our tests."], "caution": "The crystal's structure or ground state is in some doubt; see the notes after the results.", "structure": {"cell": {"a": 6.426, "b": 4.468, "c": 7.4}, "sites": [["Mg", "4c", 0.0786, 0.25, 0.119], ["Zr", "4c", 0.0893, 0.25, 0.6308], ["N", "4c", 0.4172, 0.25, 0.6302], ["N", "4c", 0.4194, 0.25, 0.1154]], "relaxed_in": "r²SCAN", "starting_structure": "a calculated one from the Materials Project"}, "values": {"net_doping_per_cm3": [1e+18, 1e+19, 1e+20, 1e+21], "seebeck_coefficient_microvolt_per_K": {"300 K": [-494, -299, -122, -31], "600 K": [-579, -382, -191, -60], "900 K": [-630, -432, -238, -87]}, "seebeck_coefficient_with_scattering_by_density_of_states_microvolt_per_K": {"300 K": [-444, -252, -93, -5], "600 K": [-536, -339, -155, -19], "900 K": [-583, -386, -193, -36]}, "seebeck_coefficient_by_axis_microvolt_per_K": {"a": {"300 K": [-497, -301, -124, -29], "600 K": [-581, -383, -192, -56], "900 K": [-630, -432, -238, -79]}, "b": {"300 K": [-496, -301, -124, -25], "600 K": [-579, -382, -190, -54], "900 K": [-628, -430, -236, -84]}, "c": {"300 K": [-485, -289, -114, -49], "600 K": [-574, -377, -190, -82], "900 K": [-636, -438, -248, -105]}}, "conductivity_over_relaxation_time_1e18_per_ohm_m_s": {"300 K": [0.048, 0.48, 4.6, 37], "600 K": [0.045, 0.45, 4.4, 36], "900 K": [0.043, 0.43, 4.2, 35]}, "conductivity_over_relaxation_time_by_axis_1e18_per_ohm_m_s": {"a": {"300 K": [0.038, 0.38, 3.7, 30], "600 K": [0.036, 0.36, 3.5, 29], "900 K": [0.034, 0.34, 3.4, 28]}, "b": {"300 K": [0.082, 0.82, 8.1, 60], "600 K": [0.079, 0.79, 7.7, 60], "900 K": [0.074, 0.74, 7.2, 58]}, "c": {"300 K": [0.024, 0.24, 2.2, 20], "600 K": [0.022, 0.21, 2.0, 20], "900 K": [0.02, 0.2, 2.0, 20]}}, "fermi_level_above_the_conduction_band_bottom_eV": {"300 K": [-0.08, -0.02, 0.07, 0.34], "600 K": [-0.22, -0.1, 0.04, 0.33], "900 K": [-0.38, -0.2, -0.01, 0.32]}, "conductivity_mass_in_electron_masses": {"300 K": [0.59, 0.59, 0.61, 0.77], "600 K": [0.62, 0.62, 0.64, 0.78], "900 K": [0.66, 0.66, 0.67, 0.8]}, "seebeck_mass_in_electron_masses": {"300 K": [1.0, 1.0, 1.0, 1.0], "600 K": [0.97, 0.97, 0.96, 1.0], "900 K": [0.96, 0.96, 0.95, 1.0]}, "highest_power_factor_over_relaxation_time_1e10_W_per_m_K2_s": {"300 K": 7.1, "600 K": 17, "900 K": 29}, "doping_at_that_power_factor_per_cm3": {"300 K": 7e+19, "600 K": 2e+20, "900 K": 4e+20}, "seebeck_coefficient_at_that_power_factor_microvolt_per_K": {"300 K": -143, "600 K": -153, "900 K": -143}, "gap_of_these_bands_eV": 2.43}, "ground_state": {"method": "r²SCAN", "program": "dft", "energy_above_hull_meV_per_atom": 41, "magnetic_order": "none"}, "notes_on_the_results": {"notes": ["The bands are r²SCAN's, corrected by a fit to HSE06's own levels at 40 k-points. Near the edges the fit misses a point that is left out of it by about 2 meV, on average.", "The bands have a gap of 2.43 eV, against a gap of 1.79 eV in r²SCAN with spin–orbit coupling.", "Within 0.3 eV of their bottom, the conduction bands have minima at a point near k = (0, 0, 0.23) (2 valleys). Here k is in the reciprocal axes of the conventional cell. Valleys with a barrier of under 15 meV between them count as one.", "The remaining notes are on the crystal's structure and ground state.", "The crystal lies 41 meV per atom above another structure of this formula, one from the Materials Project in space group I4_1/amd."]}, "run_times": {"this_property": ["r²SCAN+SOC single point with band energies, 6 runs (16 atoms, 54 k-points): from 10 s (bands at 10 k-points) to 31 s (bands at 61 k-points) on 16 vCPUs (AMD EPYC), summing to 2.0 min.", "Gaussian-process model of a hybrid's correction to the bands, 3 runs: 1 s each on 4 vCPUs (AMD EPYC), summing to 3 s.", "HSE06+SOC single point with band energies, 2 runs (16 atoms, 24 k-points, light settings): 69 s (bands at 12 k-points) and 1.8 min (bands at 18 k-points) on 16 vCPUs (AMD EPYC).", "BoltzTraP2, band interpolation and Boltzmann transport (16 atoms, 11 bands, 225 irreducible k-points): 5 s on 4 vCPUs (AMD EPYC).", "BoltzTraP2, band interpolation and search for valleys (16 atoms, 11 bands, 225 irreducible k-points): 2 s on 4 vCPUs (AMD EPYC).", "Together these used 80 vCPU-minutes."]}}